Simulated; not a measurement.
{"formula": "LaBi5O9", "space_group": "Cm", "property": "orbital make-up of the electronic states", "method": {"name": "r²SCAN, with Löwdin's projections of the states", "program": "our DFT code", "known_error": "In our tests on 61 crystals, our DFT code and VASP agreed within 0.05 eV on a centre and 1 point on a share nine times in ten, but another choice of orbitals often changes a share by 10 to 60% of itself, and typically moves a centre by 0.1 eV, or by 0.3 for an early metal's d and 0.7 for a metal's p."}, "notes": ["Our DFT code projects the states on free atoms' orbitals, made orthogonal by Löwdin's method, and our own script averages over energy, so counts and shares are approximate.", "A shell's centre is the mean energy of the middle 80% of its filled states, over all its element's atoms, and its marks are the means around their 10% and 90% points. Its count includes its share of the bonds, so a formally empty shell has one too.", "What a shell has below the lowest energy that is counted, as in the 2s bands of N, O and F, is left out, so its count can be short.", "Energies are from the valence-band top, and states are counted down to −12 eV, or −17 for Bi 6s. A shell may have gaps between its marks, so its centre is a mean and needn't be a level. Weight in a distant band can pull a mark far out, and the centre too.", "The shares of the highest filled and the lowest empty state are means over any states that are degenerate with them. Those within 0.3 eV can differ, since a flatter band nearby can outweigh that state.", "The rest of the states lies in shells that aren't named, such as most elements' outer s, or in no orbital, as between the atoms. Most metals' empty p shells aren't projected on, so their neighbours' counts and shares take in part of that weight.", "The d shell of La is wide enough to take in part of the neighbours' states, so its weight in the filled states can be too high.", "The f shell of La is empty in the free atom, so its count is mixed in from other states, and its weight in the filled states depends much on the projection.", "These states are calculated without spin–orbit coupling, which would split Bi 6p.", "The remaining notes are on the crystal's structure and ground state.", "The gap in r²SCAN is typically 20 to 30% too narrow, by our tests."], "caution": "The crystal's structure or ground state is in some doubt; see the notes after the results.", "values": {"filled_shells": {"La 5d": {"electrons_per_atom": 1.1, "centre_eV": -3.21, "lower_mark_eV": -5.4, "upper_mark_eV": -1.4}, "La 4f": {"electrons_per_atom": 0.2, "centre_eV": -2.06, "lower_mark_eV": -4.3, "upper_mark_eV": -1.0}, "Bi 6s": {"electrons_per_atom": 1.7, "centre_eV": -8.71, "lower_mark_eV": -10.4, "upper_mark_eV": -1.3}, "Bi 6p": {"electrons_per_atom": 1.4, "centre_eV": -3.77, "lower_mark_eV": -5.2, "upper_mark_eV": -1.6}, "O 2p": {"electrons_per_atom": 4.9, "centre_eV": -2.64, "lower_mark_eV": -5.4, "upper_mark_eV": -0.9}}, "shares_within_0.3_eV_of_the_valence_band_top_percent": {"O 2p": 78, "Bi 6s": 14, "Bi 6p": 6, "the rest": 2}, "shares_within_0.3_eV_of_the_conduction_band_bottom_percent": {"Bi 6p": 57, "O 2p": 24, "Bi 6s": 2, "La 5d": 1, "the rest": 17}, "shares_of_the_highest_filled_state_percent": {"O 2p": 79, "Bi 6s": 14, "Bi 6p": 3, "the rest": 3}, "shares_of_the_lowest_empty_state_percent": {"Bi 6p": 56, "O 2p": 25, "Bi 6s": 1, "the rest": 17}}, "structure": {"cell": {"a": 18.819, "b": 3.968, "c": 6.908, "beta": 97.45}, "sites": [["La", "2a", 0, 0, 0], ["Bi", "2a", 0.1577, 0, 0.3979], ["Bi", "2a", 0.3307, 0, 0.0764], ["Bi", "2a", 0.4778, 0, 0.4919], ["Bi", "2a", 0.6626, 0, 0.8857], ["Bi", "2a", 0.8267, 0, 0.6267], ["O", "2a", 0.0484, 0, 0.3526], ["O", "2a", 0.1464, 0, 0.055], ["O", "2a", 0.2764, 0, 0.7711], ["O", "2a", 0.3619, 0, 0.4539], ["O", "2a", 0.4463, 0, 0.1402], ["O", "2a", 0.5516, 0, 0.8506], ["O", "2a", 0.6541, 0, 0.557], ["O", "2a", 0.8605, 0, 0.9573], ["O", "2a", 0.9445, 0, 0.6534]], "relaxed_in": "r²SCAN", "starting_structure": "a calculated one from the Materials Project"}, "ground_state": {"method": "r²SCAN", "program": "our DFT code", "energy_above_hull_meV_per_atom": 77, "magnetic_order": "none"}, "notes_on_the_results": {"notes": ["The remaining notes are on the crystal's structure and ground state.", "The crystal's relaxation moved far from the starting structure."]}, "run_times": {"this_property": ["Our DFT code, r²SCAN single point with density of states (15 atoms, 196 k-points, 1,568-point k-mesh for the density of states): 1.8 min on 16 vCPUs (AMD EPYC)."]}}